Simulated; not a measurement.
{"molecule": "CuCl2", "what": "How copper dichloride ionises, takes up an electron and breaks into ions, in the gas", "formula": "Cl2Cu", "about": "Each species is calculated as one molecule in vacuum, in its lowest form found. Molecules are chosen to fill series, and some have never been made.", "series": ["The ions of MCl2, in the gas", "The ions of CuClX, in the gas", "The ions of CuX2, in the gas", "The ions of CuH₂₋ₙClₙ, in the gas", "The ions of CuF₂₋ₙClₙ, in the gas", "The ions of CuCl₂₋ₙBrₙ, in the gas", "The ions of CuCl₂₋ₙ(NH2)ₙ, in the gas", "The ions of CuCl₂₋ₙ(OH)ₙ, in the gas", "Ions by the loss of Cl from MCl2, in the gas", "Ions by the loss of Cl from CuClX, in the gas", "Ions by the loss of X from CuClX, in the gas", "Ions by the loss of X from CuX2, in the gas"], "method": {"program": "PySCF 2.15.1, with density fitting. Our own code converges most of its orbitals, by direct minimisation, moves the atoms, and does some of its sums in a faster order.", "structures": "Relaxed in ωB97X-D3(BJ) and def2-TZVP (def2-SVP on C and H past 12 atoms), with core potentials beyond Kr, and with diffuse s and p functions for an anion. Differences of its forces gave the harmonic vibrations. Hirshfeld's charges and spins rest on spherical, spin-restricted Hartree–Fock atoms in their ground configurations, with fractional fillings.", "search": "A neutral's shapes, conformers and spins were searched with the learned potential OrbMol-v2, and then with DFT. Each ion was relaxed in its likely spins, first in def2-SVP, from the neutral's structure, from forms that the potential proposed and, with up to 8 atoms, from stretched and bent ones. It's the lowest form that any start reached, even if its bonds changed. Other isomers weren't searched for, and may lie lower.", "energies": "Differences of single points on those structures, with all electrons and scalar relativity (X2C), in x2c-TZVPPall with diffuse s, p and d functions (on H, x2c-TZVPall with a diffuse s). Each electronic state is the lowest found in ωB97X-D3(BJ), and the other methods start from it. Open shells are unrestricted, and so is a singlet where that was found to lower it. The main method is ωB97M-V, whose VV10 term is added after convergence, and B2GP-PLYP is a double hybrid. Each species has the spin that is lowest in ωB97M-V, unless all three other functionals put another lower. PBE0, and r²SCAN more so, tend to spread a hole or an extra electron too widely, which makes such ions too stable. An anion counts only if it holds its electron, in ωB97M-V and at its own structure, since the energy of one that doesn't depends on the basis.", "CCSD(T)": "On BHandHLYP's determinant of the same state, in x2c-QZVPPall with diffuse s to f functions (on H, x2c-TZVPPall with diffuse s and p). The empty orbitals are cut to the natural ones with fillings over about 10⁻⁴, and MP2 adds the rest. The valence is correlated, with the outer core of groups 1 to 12 and the filled d shell of groups 13 and 14. It isn't extrapolated to a complete basis.", "shared_terms": "Every method's value includes the same spin–orbit shift, from two-component X2C with Boettger's screening, in a split-valence basis, with 30% exact and 70% non-collinear Slater exchange, whose spin part is scaled where a transition metal's spin would otherwise change. In tests that scaling itself lowered a state by up to 0.14 eV (2% of an ionisation energy), and which states had it isn't recorded. The shift can also miss much of a degenerate level's lowering, which matters most in small radicals of heavy metals. Adiabatic values and thresholds are for 0 K, with the same unscaled zero-point energies. Vertical ones have none. An affinity is positive where the anion lies below the neutral.", "neutrals_whose_search_was_refined_in_PBE0-D3(BJ)_in_dft": ["CuCl2", "CuCl"]}, "checks_against_measurements": ["On 24 measured vertical ionisation energies of transition metals' compounds (d⁰ and d¹⁰ halides and oxides, metallocenes and two carbonyls), ωB97M-V is off by a mean of 0.22 eV (2.3%), which passes the limit of 5% that was set beforehand, as do its trends. Its mean signed error is -0.7%, and its largest is 0.64 eV. Its differences between related molecules are 32% off, and 27 of the 30 that are clearly not zero have the right sign. The other methods' mean errors are PBE0-D3(BJ) 3.5% on 24, r²SCAN-D4 4.2% on 24, B2GP-PLYP-D3(BJ) 4.2% on 24, CCSD(T) 1.6% on 16.", "On 23 measured adiabatic ionisation energies of transition metals' compounds (small oxides, carbonyls, Cp compounds and three monofluorides), ωB97M-V is off by a mean of 0.22 eV (2.9%), which passes the limit of 5% that was set beforehand, as do its trends. It had no case like this one, so this counts as unchecked.", "On 36 measured adiabatic electron affinities of transition metals' compounds (mostly oxides and carbonyls, with only two halides), ωB97M-V is off by a mean of 0.20 eV (9.8%), which passes the limit of 12% that was set beforehand, as do its trends. Its mean signed error is -5.6%, and its largest is 0.82 eV. Its differences between related molecules are 32% off, and 71 of the 72 that are clearly not zero have the right sign. The other methods' mean errors are PBE0-D3(BJ) 9.5% on 36, r²SCAN-D4 10.7% on 36, B2GP-PLYP-D3(BJ) 18.5% on 36, CCSD(T) 4.9% on 30.", "On 14 measured vertical detachment energies (two thirds of them of metal halides' closed-shell anions), ωB97M-V is off by a mean of 0.13 eV (2.7%), but that is too few to judge. It gave no value for 1 more. Its mean signed error is -2.0%, and its largest is 0.22 eV. Its differences between related molecules are 17% off, and 5 of the 5 that are clearly not zero have the right sign. The other methods' mean errors are PBE0-D3(BJ) 11.1% on 14, r²SCAN-D4 15.0% on 14, B2GP-PLYP-D3(BJ) 5.4% on 14, CCSD(T) 1.2% on 14.", "On 16 measured thresholds of dissociative ionisation (of halomethanes, three hydrides and three carbonyls), ωB97M-V is off by a mean of 0.25 eV (2.1%), which passes the limit of 3% that was set beforehand, as do its trends. It had no case like this one, so this counts as unchecked.", "Vertical affinities and the other thresholds have no check of their own."], "check_of_the_search": "120 of these molecules, of up to 25 atoms, were drawn at random and calculated again from other starts, with twice the search. Of 63 main-group ones, 59 kept their ionisation energies and adiabatic affinity within 0.05 eV (about 0.5% of an ionisation energy), and in 1 a value changed by over 0.2 eV or only one search found the ion. Of 57 with a transition metal, 54 kept their ionisation energies and adiabatic affinity within 0.05 eV (about 0.5% of an ionisation energy), and in none a value changed by over 0.2 eV or only one search found the ion.", "check_in_a_second_code": "Psi4 1.11 repeated ωB97M-V's single points for 56 small molecules drawn at random, from its own first guess and with no search for the electronic state. Of 99 adiabatic ionisation energies and affinities, 88 agree within 0.02 eV (about 0.2% of an ionisation energy, or 1% of an affinity), and 9 differ by over 0.1 eV. In 8 of those Psi4's total energies are the higher, as they would be if it stopped in a higher state. The median difference is 0.3 meV. ", "doubts": ["Some of these results are doubtful; see the notes after them."], "ionisation": {"vertical_ionisation_energy": {"eV": {"ωB97M-V": 11.14, "PBE0-D3(BJ)": 11.01, "r²SCAN-D4": 10.62, "B2GP-PLYP-D3(BJ)": 10.41, "CCSD(T)": 11.08}, "agreement": "They agree on its sign, and span 0.73 eV (7% of ωB97M-V's).", "of_which_eV": {"spin–orbit": 0.04}}, "adiabatic_ionisation_energy": {"the_ion_is": "rearranged", "eV": {"ωB97M-V": 10.45, "PBE0-D3(BJ)": 10.71, "r²SCAN-D4": 11.31, "B2GP-PLYP-D3(BJ)": 9.93, "CCSD(T)": 10.46}, "agreement": "They agree on its sign, and span 1.38 eV (13% of ωB97M-V's).", "of_which_eV": {"zero-point": -0.02, "spin–orbit": 0.06}}, "the_ion's_relaxation_from_the_neutral's_structure_in_ωB97M-V_eV": -0.69, "the_orbital_that_is_emptied_in_ωB97M-V": {"percent_on": {"Cl 3p": 77, "Cu 3d": 22}, "rms_radius_Å": 2.0, "without_that_electron_it_is_a": "triplet"}, "notes": ["CuCl2⁺ has 1 new Cl–Cl contact at a bonding distance (2.01 Å).", "A spectrum is unlikely to show the adiabatic value, since that form is so unlike the neutral, and a barrier may lie between them.", "In the search's def2-SVP, the lowest form with the neutral's bonds is a triplet 0.7 eV higher, which may not be a minimum."]}, "attachment": {"vertical_electron_affinity": {"eV": {"ωB97M-V": 4.14, "PBE0-D3(BJ)": 3.93, "r²SCAN-D4": 3.77, "B2GP-PLYP-D3(BJ)": 4.89, "CCSD(T)": 4.35}, "agreement": "They agree on its sign, and span 1.12 eV (27% of ωB97M-V's).", "of_which_eV": {"spin–orbit": -0.06}}, "adiabatic_electron_affinity": {"eV": {"ωB97M-V": 4.2, "PBE0-D3(BJ)": 3.97, "r²SCAN-D4": 3.77, "B2GP-PLYP-D3(BJ)": 4.92, "CCSD(T)": 4.38}, "agreement": "They agree on its sign, and span 1.15 eV (27% of ωB97M-V's).", "of_which_eV": {"zero-point": 0.01, "spin–orbit": -0.06}}, "anion's_vertical_detachment_energy": {"eV": {"ωB97M-V": 4.35, "PBE0-D3(BJ)": 4.11, "r²SCAN-D4": 3.91, "B2GP-PLYP-D3(BJ)": 5.06, "CCSD(T)": 4.55}, "agreement": "They agree on its sign, and span 1.15 eV (26% of ωB97M-V's).", "of_which_eV": {"spin–orbit": -0.06}}, "the_ion's_relaxation_from_the_neutral's_structure_in_ωB97M-V_eV": -0.05, "the_extra_electron's_orbital_in_the_relaxed_anion_in_ωB97M-V": {"percent_on": {"Cu 3d": 64, "Cl 3p": 35}, "rms_radius_Å": 1.6, "without_that_electron_it_is_a": "doublet"}}, "breaking": {"a_threshold_is": "The least energy that an electron has to bring, for two parts at rest in their lowest forms. An ion can appear later than that, since no barrier or rate of breaking is calculated, and attachment happens only at the molecule's resonances, which aren't calculated either. A negative threshold means that the step gives out energy. To break a bond into neutrals or an ion pair, an electron usually has to excite the molecule first, which can take several eV more than the energy given. Only the breaks that are listed were calculated, and another, such as one within a ligand or the loss of H2 or HX, may need less.", "breaks": [{"parts": [{"species": "CuCl", "name": "copper monochloride", "spins": {"CuCl": "singlet", "CuCl⁺": "doublet", "CuCl⁻": "doublet"}, "in_ωB97M-V_eV": {"adiabatic ionisation energy": 10.04, "adiabatic electron affinity": 1.28}}, {"species": "Cl", "name": "chlorine atom", "spins": {"Cl": "doublet", "Cl⁺": "triplet", "Cl⁻": "singlet"}, "in_ωB97M-V_eV": {"adiabatic ionisation energy": 12.99, "adiabatic electron affinity": 3.59}}], "thresholds": [{"bond dissociation energy at 0 K": "CuCl2 → CuCl + Cl", "eV": {"ωB97M-V": 2.53, "PBE0-D3(BJ)": 2.76, "r²SCAN-D4": 3.2, "B2GP-PLYP-D3(BJ)": 1.84, "CCSD(T)": 2.48}, "agreement": "They agree on its sign, and span 1.36 eV (54% of ωB97M-V's).", "of_which_eV": {"zero-point": -0.04, "spin–orbit": 0.02}}, {"dissociative ionisation": "e⁻ + CuCl2 → CuCl⁺ + Cl + 2 e⁻", "eV": {"ωB97M-V": 12.58, "PBE0-D3(BJ)": 12.7, "r²SCAN-D4": 13.03, "B2GP-PLYP-D3(BJ)": 11.96, "CCSD(T)": 12.61}, "agreement": "They agree on its sign, and span 1.07 eV (9% of ωB97M-V's).", "of_which_eV": {"zero-point": -0.04, "spin–orbit": -0.03}, "dissociation_energy_of_CuCl2⁺_into_these_in_ωB97M-V_eV": 2.13}, {"dissociative ionisation": "e⁻ + CuCl2 → CuCl + Cl⁺ + 2 e⁻", "eV": {"ωB97M-V": 15.52, "PBE0-D3(BJ)": 15.73, "r²SCAN-D4": 16.23, "B2GP-PLYP-D3(BJ)": 14.72, "CCSD(T)": 15.38}, "agreement": "They agree on its sign, and span 1.51 eV (10% of ωB97M-V's).", "of_which_eV": {"zero-point": -0.04, "spin–orbit": 0.05}, "dissociation_energy_of_CuCl2⁺_into_these_in_ωB97M-V_eV": 5.07}, {"dissociative attachment": "e⁻ + CuCl2 → CuCl⁻ + Cl", "eV": {"ωB97M-V": 1.26, "PBE0-D3(BJ)": 1.36, "r²SCAN-D4": 1.64, "B2GP-PLYP-D3(BJ)": 0.51, "CCSD(T)": 1.15}, "agreement": "They agree on its sign, and span 1.13 eV (90% of ωB97M-V's).", "of_which_eV": {"zero-point": -0.05, "spin–orbit": 0.02}, "dissociation_energy_of_CuCl2⁻_into_these_in_ωB97M-V_eV": 5.46}, {"dissociative attachment": "e⁻ + CuCl2 → CuCl + Cl⁻", "eV": {"ωB97M-V": -1.05, "PBE0-D3(BJ)": -0.76, "r²SCAN-D4": -0.37, "B2GP-PLYP-D3(BJ)": -1.67, "CCSD(T)": -1.04}, "agreement": "They agree on its sign, and span 1.30 eV (124% of ωB97M-V's).", "of_which_eV": {"zero-point": -0.04, "spin–orbit": 0.06}, "dissociation_energy_of_CuCl2⁻_into_these_in_ωB97M-V_eV": 3.15}, {"ion pair": "e⁻ + CuCl2 → CuCl⁺ + Cl⁻ + e⁻", "eV": {"ωB97M-V": 8.99, "PBE0-D3(BJ)": 9.18, "r²SCAN-D4": 9.46, "B2GP-PLYP-D3(BJ)": 8.45, "CCSD(T)": 9.09}, "agreement": "They agree on its sign, and span 1.01 eV (11% of ωB97M-V's).", "of_which_eV": {"zero-point": -0.04, "spin–orbit": 0.01}}]}], "notes": ["In ωB97M-V the lowest dissociative ionisation here is e⁻ + CuCl2 → CuCl⁺ + Cl + 2 e⁻, at 12.58 eV. It's the lowest in the other methods too.", "In ωB97M-V the lowest dissociative attachment here is e⁻ + CuCl2 → CuCl + Cl⁻, at -1.05 eV. It's the lowest in the other methods too."]}, "structures": [{"species": "CuCl2", "spin": "doublet", "⟨S²⟩_in_ωB97M-V": 0.76, "in_ωB97X-D3(BJ)": {"parts": [{"part": "Cu", "count": 1, "Hirshfeld_charge_e": 0.55, "Hirshfeld_spin": 0.57}, {"part": "Cl", "count": 2, "distances_Å": {"Cu–Cl": 2.057}, "Hirshfeld_charge_e": -0.28, "Hirshfeld_spin": 0.22}], "angles_degrees": {"Cl–Cu–Cl": [180]}, "zero_point_energy_eV": 0.064, "harmonic_wavenumbers_cm⁻¹": "43 116 359 507", "atoms_Å": "Cu 0.000 0.000 0.000; Cl -1.818 0.217 0.938; Cl 1.817 -0.228 -0.936"}}, {"species": "CuCl2⁺", "spin": "singlet", "spins_relaxed": ["singlet", "triplet", "quintet"], "starts_relaxed": {"by the learned potential": 48, "by DFT": 14}, "in_ωB97X-D3(BJ)": {"parts": [{"part": "Cu", "count": 1, "Hirshfeld_charge_e": 0.66}, {"part": "Cl", "count": 1, "distances_Å": {"Cu–Cl": 2.357}, "Hirshfeld_charge_e": 0.17}, {"part": "Cl", "count": 1, "distances_Å": {"Cu–Cl": 2.53}, "Hirshfeld_charge_e": 0.17}], "angles_degrees": {"Cl–Cu–Cl": [48]}, "zero_point_energy_eV": 0.047, "harmonic_wavenumbers_cm⁻¹": "37i 194 562", "atoms_Å": "Cu 0.000 0.000 0.000; Cl 1.599 1.088 -1.348; Cl 2.069 -0.861 -1.175"}}, {"species": "CuCl2⁻", "spin": "singlet", "starts_relaxed": {"by the learned potential": 20, "by DFT": 6}, "in_ωB97X-D3(BJ)": {"parts": [{"part": "Cu", "count": 1, "Hirshfeld_charge_e": 0.11}, {"part": "Cl", "count": 2, "distances_Å": {"Cu–Cl": 2.145}, "Hirshfeld_charge_e": -0.56}], "angles_degrees": {"Cl–Cu–Cl": [180]}, "zero_point_energy_eV": 0.055, "harmonic_wavenumbers_cm⁻¹": "107 107 285 392", "atoms_Å": "Cu 0.000 0.000 0.000; Cl -1.888 0.256 0.986; Cl 1.894 -0.248 -0.977"}}], "notes_on_the_results": {"doubts": ["The double hybrid lies 0.80 eV outside the other functionals' range for e⁻ + CuCl2 → CuCl + Cl⁺ + 2 e⁻ (and over 0.6 eV for the adiabatic electron affinity, the anion's vertical detachment energy, the vertical electron affinity and 4 more thresholds). Either side may be wrong, as where one determinant describes a species badly.", "In r²SCAN-D4 the adiabatic ionisation energy is above the vertical one, by up to 0.69 eV in electronic energy, which a method's own lowest structures and states couldn't give. These are single points on ωB97X-D3(BJ)'s, so at least one of the two values is poor there."]}, "run_times": ["ωB97X-D3(BJ) relaxations of a neutral species, with its vibrations, and its single points in four functionals and with spin–orbit coupling, and its ions at that structure, its Hartree–Fock orbitals and its dipole in small fields, in PySCF, 3 runs (1 to 3 atoms): 20 to 234 s each on 4 vCPUs (AMD EPYC, Intel Xeon).", "CCSD(T) in a quadruple-zeta basis, in PySCF, 6 runs (3 atoms): 53 to 335 s each on 16 vCPUs (AMD EPYC, Intel Xeon).", "search over the ions' shapes, conformers and spins, with the learned potential OrbMol-v2 (3 atoms): 18 s on 4 vCPUs (AMD EPYC).", "ωB97X-D3(BJ) relaxations of a cation, with its vibrations, and its single points in four functionals and with spin–orbit coupling, in PySCF, 3 runs (1 to 3 atoms): 14 to 382 s each on 4 vCPUs (AMD EPYC).", "ωB97X-D3(BJ) relaxations of an anion, with its vibrations, and its single points in four functionals and with spin–orbit coupling, in PySCF, 3 runs (1 to 3 atoms): 13 to 188 s each on 4 vCPUs (AMD EPYC, Intel Xeon).", "CCSD(T) in a quadruple-zeta basis, in PySCF, 3 runs (2 atoms): 75 to 162 s each on 8 vCPUs (AMD EPYC).", "CCSD(T) in a quadruple-zeta basis, in PySCF, 3 runs (1 atoms): 6 to 10 s each on 4 vCPUs (AMD EPYC)."]}